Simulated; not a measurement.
{"formula": "RbCd(CO3)F", "space_group": "P-6m2", "property": "piezoelectric response", "method": {"name": "r²SCAN, from the Berry phases and stresses of strained cells, the Born charges and the vibrations at Γ, at 0 K", "program": "dft", "known_error": "In our tests of r²SCAN on three crystals like wurtzite, d₃₃ was 2 to 20% from the measured one, and a soft crystal's coefficients, or those whose electrons' and atoms' parts largely cancel, can be much further off."}, "notes": ["The remaining notes are on the crystal's structure and ground state.", "The gap of an oxide of Zn, Cd, In or tetravalent Sn in r²SCAN is often half the real one."], "caution": "The crystal's structure or ground state is in some doubt; see the notes after the results.", "structure": {"cell": {"a": 5.086, "c": 4.561}, "sites": [["Rb", "1a", 0, 0, 0], ["Cd", "1d", "1/3", "2/3", 0.5], ["C", "1f", "2/3", "1/3", 0.5], ["O", "3k", 0.8122, 0.1878, 0.5], ["F", "1c", "1/3", "2/3", 0]], "relaxed_in": "r²SCAN", "starting_structure": "a calculated one from the Materials Cloud three-dimensional crystals database, as copied in the data set Massive Atomic Diversity"}, "values": {"largest_longitudinal_e_C_per_m2": null, "largest_longitudinal_d_pC_per_N": null, "largest_shear_d_pC_per_N": null, "size_of_hydrostatic_d_pC_per_N": null, "largest_longitudinal_g_mV_m_per_N": null, "largest_thickness_coupling_k2_percent": null, "largest_shear_thickness_coupling_k2_percent": null, "largest_clamped_film_e31f_C_per_m2": null, "largest_harvesting_figure_GPa": null, "e_C_per_m2": null, "d_pC_per_N": null}, "ground_state": {"method": "r²SCAN", "program": "dft", "energy_above_hull_meV_per_atom": 43, "magnetic_order": "none"}, "notes_on_the_results": {"notes": ["No reliable coefficients were found. A vibration at Γ is imaginary, at 246i cm⁻¹, so in r²SCAN the crystal would distort, unless zero-point motion or heat holds it. The response to a strain is given only at a minimum. That vibration's kinetic energy is 100% O. Moving the atoms along the vibration at 246i cm⁻¹ would lower the space group to P-6.", "The remaining notes are on the crystal's structure and ground state.", "The crystal lies 43 meV per atom above another structure of this formula, a measured one (COD 4003214) in space group P-6c2."]}, "run_times": {"this_property": ["r²SCAN DFPT Γ-point phonons, permittivity and Born charges with their ground state (7 atoms, 162 k-points, further k-points of its own for the field's response): 60 s on 4 vCPUs (Intel Xeon)."]}}